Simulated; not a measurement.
{"formula": "ScCu6Au6", "space_group": "Immm", "property": "relaxed structure and formation energy", "method": {"name": "r²SCAN", "program": "dft", "known_error": "On alloys and other crystals with few anions or none in our tests, it missed measured formation enthalpies by 0.05 eV per atom and volumes by 1.5% on average. Its competing phases and elements may have used any of our builds. Put on one zero, their energies agreed within 0.13 meV per atom in nine of ten, but about one magnetic run in fifty ended in another state."}, "notes": ["A learned potential took the relaxation's first steps, and DFT finished it. No distortion of lower symmetry was looked for, except any that an order of spins or orbitals brings, so the crystal may be unstable against one.", "The values with spin–orbit coupling rest on a further run, with no atom moved. All the others leave it out.", "The hull is built from a list of measured and predicted phases of these elements, in the same method. Most of those were relaxed by a learned potential and then loosely by DFT, which in a few left the potential's cell as it was.", "In our tests the cohesive energies of 22 transition metals missed by 0.4 eV per atom on average, and a compound carries its elements' errors in proportion.", "The states at the Fermi level are averaged over about 0.1 eV.", "A label such as Cu1 counts that element's sites, in the structure's order.", "The formation energy is relative to hcp Sc (ferromagnetic in r²SCAN, unlike the real metal; the moments lower that metal by about 40 meV per Sc atom), fcc Cu and fcc Au.", "Our list of phases has no other structure of this formula, so none was compared."], "values": {"formation_energy_eV_per_atom": -0.214, "energy_above_hull_meV_per_atom": 35, "cohesive_energy_eV_per_atom": 3.9, "band_gap_eV": 0.0, "states_at_fermi_level_per_eV_per_atom": 0.36, "unenhanced_sommerfeld_coefficient_mJ_per_K2_per_mol_of_atoms": 0.84, "density_g_per_cm3": 13.51, "volume_Å3_per_atom": 15.21, "magnetic_order": "none", "formation_energy_with_spin_orbit_eV_per_atom": -0.222, "band_gap_with_spin_orbit_eV": 0.0, "states_at_fermi_level_with_spin_orbit_per_eV_per_atom": 0.37, "dimensions_of_bonding": 3, "is_polar": false, "nearest_neighbours_Å": {"Cu–Cu": 2.53, "Cu–Au": 2.64, "Sc–Au": 2.94}, "neighbours": {"Sc": "8 Au (2 at 2.94, 4 at 2.95 and 2 at 2.96 Å) and 12 Cu (4 at 3.32 and 8 at 3.37 Å)", "Cu1": "4 Cu at 2.54 Å, 6 Au (2 at 2.64, 2 at 2.65 and 2 at 2.70 Å) and 2 Sc at 3.32 Å [distorted icosahedron]", "Cu2": "4 Cu (2 at 2.53 and 2 at 2.54 Å), 6 Au (4 at 2.64 and 2 at 2.66 Å) and 2 Sc at 3.37 Å [distorted icosahedron]", "Au1": "6 Cu (4 at 2.66 and 2 at 2.70 Å), 7 Au (1 at 2.89, 2 at 2.91 and 4 at 3.28 Å) and 1 Sc at 2.96 Å", "Au2": "6 Cu at 2.64 Å, 5 Au (2 at 2.91, 1 at 3.05 and 2 at 3.25 Å) and 2 Sc at 2.95 Å", "Au3": "6 Cu (4 at 2.64 and 2 at 2.65 Å), 1 Sc at 2.94 Å and 7 Au (1 at 2.98, 2 at 3.25 and 4 at 3.28 Å)"}, "lowest_mixture_of_other_formulas": [{"formula": "Cu3Au", "space_group": "Pm-3m", "share_of_atoms": 0.615, "formation_energy_eV_per_atom": -0.041, "structure_is_from": "the Materials Project"}, {"formula": "ScAu4", "space_group": "I4/m", "share_of_atoms": 0.385, "formation_energy_eV_per_atom": -0.582, "structure_is_from": "the Materials Project"}], "energy_above_that_mixture_meV_per_atom": 35}, "structure": {"cell": {"a": 5.063, "b": 8.817, "c": 8.857}, "sites": [["Sc", "2a", 0, 0, 0], ["Cu", "4j", 0.5, 0, 0.2431], ["Cu", "8k", 0.25, 0.25, 0.25], ["Au", "4g", 0, 0.3359, 0], ["Au", "4h", 0, 0.3272, 0.5], ["Au", "4i", 0, 0, 0.3315]], "relaxed_in": "r²SCAN", "before_relaxation": {"source": "a calculated one from the Alexandria database", "space_group": "Immm", "cell": {"a": 5.112, "b": 8.917, "c": 8.986}, "sites": [["Sc", "2a", 0, 0, 0], ["Cu", "4j", 0.5, 0, 0.2422], ["Cu", "8k", 0.25, 0.25, 0.25], ["Au", "4g", 0, 0.3361, 0], ["Au", "4h", 0, 0.327, 0.5], ["Au", "4i", 0, 0, 0.3327]]}}, "notes_on_the_results": {"notes": ["No lower state came from starting with parallel spins."]}, "run_times": {"relaxation_and_ground_state": ["The learned potential PET-MAD, first guess at the structure, which DFT may not use (13 atoms): 11 s on 4 vCPUs (Intel Xeon).", "r²SCAN single point, 4 runs (13 atoms): from 12 s (160 k-points, light settings) to 18 s (160 k-points, spin-polarised, light settings) on 4 vCPUs (AMD EPYC), summing to 61 s.", "r²SCAN single point (13 atoms, 500 k-points): 18 s on 16 vCPUs (Intel Xeon).", "r²SCAN relaxation (13 atoms, 180 k-points, 4 steps): 11 s on 16 vCPUs (AMD EPYC).", "r²SCAN single point with band energies (13 atoms, 256 k-points, bands at 228 k-points): 20 s on 16 vCPUs (AMD EPYC).", "r²SCAN single point with density of states (13 atoms, 144 k-points, 1,152-point k-mesh for the density of states): 14 s on 16 vCPUs (AMD EPYC).", "r²SCAN+SOC single point with density of states (13 atoms, 144 k-points, 1,152-point k-mesh for the density of states): 57 s on 16 vCPUs (AMD EPYC).", "Together these used 37 vCPU-minutes."]}}